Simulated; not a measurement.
{"formula": "ScZrMoO6", "space_group": "P4_2nm", "property": "surface energy and band edges", "of": {"face": "(1 0 0)", "termination": "O, with 2 O at 0.10 Å beneath it as cut"}, "method": {"name": "r²SCAN+U (U = 2.7 eV on Mo) on a slab", "program": "dft", "known_error": "Magnets with a gap are untested, and on ten faces of other crystals ionisation energies were on average 0.8 eV too low in r²SCAN and 0.4 eV off in HSE06, and up to 1.7 and 1.1 too low. No slab in those tests had a U."}, "notes": ["The slab was started in the crystal's magnetic order, and no other was tried at the face.", "The band edges are the crystal's own, and leave out the face's states in the gap.", "The moments are sizes, for each element's outermost atoms, however deep those lie. Each is within a sphere whose radius is about 0.4 of its atom's shortest bond, so a change in that bond at the face changes the value by that alone.", "The cut breaks 4.4 Mo–O (1.92 Å), 4.4 Sc–O (2.07 Å) and 4.4 Zr–O (2.07 Å) bonds per nm², for the two new faces together.", "The slab is bare and stoichiometric. A learned potential (PET-OMat) chose its cut and starting positions, from which r²SCAN+U relaxed it, with its middle held. A reconstruction may have been missed.", "The remaining notes are on the crystal's structure and ground state.", "The gap in r²SCAN+U may be too narrow, but a U on Mo or W can also open a gap in a crystal that is really a metal.", "r²SCAN+U can choose the wrong magnetic order, or give one to a crystal that really has none.", "A U can give moments to a compound with one d electron that really has none, as it does the metal SrVO₃, and VO₂, whose ions really pair."], "caution": "Some of these results are doubtful; see the notes after them.", "structure": {"cell": {"a": 4.751, "c": 9.599}, "sites": [["Sc", "2a", 0, 0, 0], ["Zr", "2a", 0, 0, 0.3408], ["Mo", "2a", 0, 0, 0.6703], ["O", "4c", 0.1926, 0.1926, 0.8297], ["O", "4c", 0.1921, 0.1921, 0.509], ["O", "4c", 0.2143, 0.2143, 0.1713]], "relaxed_in": "r²SCAN+U (U = 2.7 eV on Mo)", "starting_structure": "a calculated one from the Alexandria database", "slab": {"atoms": 108, "thickness_A": 28.5, "surface_cell": {"a": 4.75, "b": 9.6, "gamma": 90.0}}}, "values": {"surface_energy_J_per_m2": 1.15, "ionisation_energy_eV": 6.71, "electron_affinity_eV": 5.01, "gap_at_face_eV": 1.05, "filled_surface_states_above_valence_top_eV": 0.65, "tensile_surface_stress_averaged_over_directions_N_per_m": 0.9, "outer_atoms_move_out_from_slab_middle_A": {"O": 0.0}, "moment_within_spheres_of_topmost_atoms_μB": {"Mo": 0.44}, "their_moment_within_spheres_in_the_crystal_μB": {"Mo": 0.55}}, "ground_state": {"method": "r²SCAN+U", "program": "dft", "energy_above_hull_meV_per_atom": 57, "magnetic_order": "antiferromagnetic"}, "notes_on_the_results": {"notes": ["Those differ slightly, which adds to the error of any difference between the runs, and can by itself fail a check.", "A calculation of the band edges in HSE06 failed.", "In the slab's middle, the orbitals that have a U started from the crystal's own filling. Near its faces they went on from a thinner slab's, which had started from that too. The free atoms were slightly shaken. Some or all of the outer Mo ions ended in another filling than the crystal's. The outer ions' other fillings weren't searched, and one may lie lower."]}, "run_times": {"this_property": ["The learned potential PET-OMat, first guess at the structure, which DFT may not use (36 atoms): 12 s on 4 vCPUs (AMD EPYC).", "The learned potential PET-OMat, screening and relaxations of candidate slabs, 4 runs: from 79 s (at most 96 atoms, 1 face) to 8.2 min (at most 200 atoms, 9 faces) on 16 vCPUs, summing to 15 min.", "r²SCAN+U relaxation in a fixed cell, 11 runs (spin-polarised): from 72 s (36 atoms, 40 k-points, 6 steps) to 21 min (144 atoms, 4 k-points, cell with vacuum, 8 steps) on 16 vCPUs, summing to 1.8 h.", "r²SCAN+U single point, 17 runs (spin-polarised): from 16 s (36 atoms, 48 k-points) to 11 min (216 atoms, 6 k-points, cell with vacuum) on 16 vCPUs, summing to 58 min.", "r²SCAN+U single point (108 atoms, 48 k-points, spin-polarised, cell with vacuum): 8.9 min on 32 vCPUs (AMD EPYC).", "r²SCAN+U single point with band energies, 4 runs (spin-polarised): from 26 s (36 atoms, 45 k-points, bands at 1 k-point) to 27 min (216 atoms, 6 k-points, bands at 14 k-points, cell with vacuum) on 16 vCPUs (Intel Xeon), summing to 60 min.", "HSE06 single point with band energies, 2 runs (36 atoms, 45 k-points, bands at 6 k-points, spin-polarised): 3.0 to 4.0 min each on 32 vCPUs (Intel Xeon).", "PBEsol+U single point, 2 runs (36 atoms, 12 k-points, spin-polarised): 19 to 43 s each on 4 vCPUs (AMD EPYC).", "PBEsol+U search for the lowest filling of the orbitals (36 atoms, 12 k-points, spin-polarised, light settings): 2.3 min on 4 vCPUs (AMD EPYC).", "HSE06 single point, 2 runs (144 atoms, 2 k-points, spin-polarised, cell with vacuum): 3.8 to 4.9 h each on 32 vCPUs (Intel Xeon).", "HSE06 single point, unfinished (72 atoms, 6 k-points, spin-polarised, cell with vacuum): 20 h on 16 vCPUs (Intel Xeon).", "r²SCAN+U single point (108 atoms, 10 k-points, spin-polarised, cell with vacuum): 70 min on 16 vCPUs (Intel Xeon).", "r²SCAN+U single point (108 atoms, 48 k-points, spin-polarised, cell with vacuum): 81 min on 32 vCPUs (Intel Xeon).", "Together these used 732 vCPU-hours.", "These runs were for 5 cuts of its faces together."]}}